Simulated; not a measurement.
{"formula": "KCu3Se2", "space_group": "C2/m", "property": "Bader charges", "method": {"name": "r²SCAN, with Bader's analysis of the density", "program": "our DFT code", "known_error": "In our tests on over 100 crystals, our DFT code's and VASP's mean charges of an element differed by 0.01 e in the median, and by about 0.3 e at most, in perchlorates, where our DFT code's match a calculation with all the electrons."}, "notes": ["A Bader charge is not an oxidation state: in a salt it's usually smaller, and in an alloy it also counts how the atoms share the space.", "Our own script averages the atoms' charges, and gives any maximum of the density on a bond between two like atoms of a non-metal or metalloid to those atoms.", "The remaining notes are on the crystal's structure and ground state.", "r²SCAN puts Cu's and Ag's filled d levels too high, so such a compound's gap is typically 0.6 to 1.1 eV too narrow, and can close."], "caution": "The crystal's structure or ground state is in some doubt; see the notes after the results.", "structure": {"cell": {"a": 15.172, "b": 3.995, "c": 8.4, "beta": 112.23}, "sites": [["K", "4i", 0.1356, 0, 0.0477], ["Cu", "4i", 0.0603, 0, 0.4135], ["Cu", "4i", 0.3106, 0, 0.5527], ["Cu", "4i", 0.4143, 0, 0.3775], ["Se", "4i", 0.1976, 0, 0.6878], ["Se", "4i", 0.4777, 0, 0.7663]], "relaxed_in": "r²SCAN", "starting_structure": "a calculated one from the Open Quantum Materials Database"}, "values": {"mean_charges_e": {"K": 0.8, "Cu": 0.3, "Se": -0.85}, "mean_basin_volumes_Å3": {"K": 21.1, "Cu": 13.2, "Se": 28.5}}, "ground_state": {"method": "r²SCAN", "program": "our DFT code", "energy_above_hull_meV_per_atom": 23, "magnetic_order": "none"}, "notes_on_the_results": {"notes": ["The remaining notes are on the crystal's structure and ground state.", "Learned potentials relaxed some other structures of this formula and put them higher, and DFT didn't calculate them, so one may still be lower."]}, "run_times": {"this_property": ["Our DFT code, r²SCAN single point with Bader charges (12 atoms, 200 k-points): 41 s on 4 vCPUs (AMD EPYC)."]}}